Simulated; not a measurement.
{"formula": "HgSH", "space_group": "P2_1/c", "property": "spin–orbit splittings at the band edges", "method": {"name": "r²SCAN with spin–orbit coupling", "program": "dft", "known_error": "In our tests on 11 semiconductors with no atom heavier than tellurium, r²SCAN's split-off energies were typically 5% under the measured ones (in Carrier and Wei, arXiv:cond-mat/0403409), while its gaps are usually too narrow, and its spin splittings have had only one test against measurement (Sakano et al., arXiv:1205.3005)."}, "notes": ["The bands, and so the gap, were made self-consistent with spin–orbit coupling, with no atom moved.", "The crystal has an inversion, which with time reversal keeps every level twofold, so no band's spins are split.", "Coordinates of k are in the reciprocal axes of the conventional cell."], "caution": "The crystal's structure or ground state is in some doubt; see the notes after the results.", "values": {"r²SCAN_gap_without_the_coupling_eV": 2.0, "r²SCAN_gap_with_the_coupling_eV": 1.99, "valence_top_at": "zone-boundary point k = (0.5, 0, 0)", "conduction_bottom_at": "zone-boundary point k = (0, 0.5, 0.5)", "valence_spin_splitting_meV": 0, "valence_spin_splitting_coefficient_α_eV_Å": 0, "conduction_spin_splitting_meV": 0, "conduction_spin_splitting_coefficient_α_eV_Å": 0}, "structure": {"cell": {"a": 6.305, "b": 6.478, "c": 6.401, "beta": 115.35}, "sites": [["Hg", "4e", 0.1491, 0.047, 0.4169], ["H", "4e", 0.2702, -0.0944, 0.049], ["S", "4e", 0.3656, 0.0753, 0.1766]], "relaxed_in": "r²SCAN+rVV10", "starting_structure": "a calculated one from the Alexandria database"}, "ground_state": {"method": "r²SCAN+rVV10", "program": "dft", "energy_above_hull_meV_per_atom": 40, "magnetic_order": "none"}, "notes_on_the_results": {"notes": ["Without the coupling, neither edge is a threefold level that lies clear of the other bands, so no split-off energy is given.", "The remaining notes are on the crystal's structure and ground state.", "The crystal's relaxation moved far from the starting structure.", "In our tests on crystals of molecules, so narrow a gap in r²SCAN+rVV10 was typically 25 to 40% narrower than HSE06's, which may itself be too narrow."]}, "run_times": {"this_property": ["r²SCAN single point, 2 runs (12 atoms): 9 s (40 k-points) and 18 s (180 k-points) on 4 vCPUs.", "r²SCAN single point with band energies, 2 runs (12 atoms, 40 k-points): 14 s (bands at 31 k-points) and 36 s (bands at 111 k-points) on 4 vCPUs (Intel Xeon).", "r²SCAN+SOC single point with band energies (12 atoms, 40 k-points, with a search for the band edges over many further k-points): 10 s on 16 vCPUs (Intel Xeon).", "Together these used 7.8 vCPU-minutes."]}}